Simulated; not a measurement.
{"formula": "KCuCl3", "space_group": "P2_1/c", "property": "altermagnetism and spin splitting", "method": {"name": "r²SCAN+U+rVV10 (U = 3 eV on Cu)", "program": "dft", "known_error": "Its classing of a given order agreed with a second analysis for all 137 antiferromagnets in our tests, so it is as sure as the calculated order and structure."}, "notes": ["The remaining notes are on the crystal's structure and ground state.", "In our tests on five chlorides and bromides, the gap in r²SCAN with a U was up to 1.5 eV too narrow.", "r²SCAN+U+rVV10 can choose the wrong magnetic order, or give one to a crystal that really has none."], "caution": "The crystal's structure or ground state is in some doubt; see the notes after the results.", "values": {"is_altermagnet": false, "largest_spin_moment_within_a_sphere_μB": 0.58, "best_other_order_less_best_altermagnet_meV_per_magnetic_atom": -7.9}, "structure": {"cell": {"a": 3.888, "b": 12.194, "c": 10.542, "beta": 76.35}, "sites": [["K", "4e", 0.4954, 0.1646, -0.0069], ["Cu", "4e", 0.2205, 0.0505, 0.6361], ["Cl", "4e", -0.1537, 0.1957, 0.6766], ["Cl", "4e", 0.099, 0.4988, 0.346], ["Cl", "4e", 0.359, 0.0879, 0.4163]], "relaxed_in": "r²SCAN+U+rVV10 (U = 3 eV on Cu)", "starting_structure": "a calculated one from the Materials Project"}, "ground_state": {"method": "r²SCAN+U+rVV10", "program": "dft", "energy_above_hull_meV_per_atom": 23, "magnetic_order": "antiferromagnetic"}, "notes_on_the_results": {"notes": ["In the calculated order, spins are parallel out to 3.40 Å, and opposed in all of the Cu–Cu pairs at 3.88 Å. The real crystal's pattern can be another.", "It isn't an altermagnet, since a translation takes one spin's atoms to the other's, which makes the two spins' bands the same at every k-point. Of the orders that were searched, the best altermagnet lies 7.9 meV per Cu higher. That compares the best order of each sort on the structure and k-points of the search's rougher runs, and so leaves out what each gains by relaxing.", "The remaining notes are on the crystal's structure and ground state.", "The crystal's relaxation moved far from the starting structure.", "The crystal lies 23 meV per atom above another structure of this formula, a measured one (COD 1528208) in space group P2_1/c too but with its atoms arranged differently."]}}